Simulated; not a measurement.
{"formula": "NaFeO2", "space_group": "Pna2_1", "property": "relaxed structure and ground state", "method": {"name": "vdW-DF-cx", "program": "VASP 6.6.1", "in_general": "The crystal is relaxed with density functional theory in VASP, a plane-wave PAW code, using vdW-DF-cx, a nonlocal van der Waals functional, with spin. DFT starts from a learned potential's guess (PET-MAD or PET-OMat) where that lies near the starting structure, and from the starting structure too where the guess goes far. A few collinear magnetic orders are tried wherever a moment survives, and the relaxation keeps the starting symmetry unless such an order lowers it. All this is at 0 K, for perfectly ordered crystals, without zero-point energy, spin–orbit coupling or a Hubbard U. VASP gives the energies, forces and stresses, and our own optimiser moves the atoms and the cell, with the stress corrected for the finite cutoff.", "caveats": ["This functional's exchange is a GGA's, which makes a magnetic insulator's gap far too narrow, or closes it. In our test rev-vdW-DF2 gave NiCl₂ 1.0 eV, where HSE06 gave 4.2."]}, "notes": ["This functional's exchange is a GGA's, which makes a magnetic insulator's gap far too narrow, or closes it. In our test rev-vdW-DF2 gave NiCl₂ 1.0 eV, where HSE06 gave 4.2."], "values": {"volume_Å3_per_atom": 13.5, "density_g_per_cm3": 3.41, "formation_energy_eV_per_atom": -1.562, "band_gap_eV": 1.56, "least_direct_gap_eV": 1.59, "magnetic_order": "antiferromagnetic", "net_spin_moment_μB_per_formula_unit": 0.0, "largest_atomic_spin_moment_μB": 3.2}, "structure": {"cell": {"a": 5.657, "b": 7.067, "c": 5.405}, "sites": [["Na", "4a", 0.0781, 0.1226, 0], ["Fe", "4a", 0.0678, 0.6273, 0.0123], ["O", "4a", 0.0412, 0.5852, 0.3486], ["O", "4a", 0.1165, 0.1637, 0.4322]], "relaxed_in": "vdW-DF-cx", "starting_structure": "a measured one from the Crystallography Open Database", "before_relaxation": {"space_group": "Pna2_1", "cell": {"a": 5.672, "b": 7.136, "c": 5.377}, "sites": [["Na", "4a", 0.084, 0.151, 0], ["Fe", "4a", 0.062, 0.63, 0.011], ["O", "4a", 0.043, 0.584, 0.35], ["O", "4a", 0.12, 0.153, 0.438]]}}, "measured": ["Measured at an unlisted temperature: a = 5.672 Å, b = 7.136 Å and c = 5.377 Å (Bertaut et al., Journal de physique, 1964; COD 1008191). The relaxed volume is 0.7% smaller. In the measured cell, the relaxed fractional coordinates put every atom within 0.21 Å of its measured place."], "notes_on_the_results": {"notes": ["Relaxed NaFeO₂: space group Pna2_1, 16 atoms in the primitive cell, 13.50 Å³ per atom, 3.41 g/cm³", "Neighbours: Na has 5 O (4 at 2.32 to 2.36 and 1 at 3.09 Å) [2 more O at 3.55 to 3.61 Å]. Fe has 4 O (2 at 1.85 and 2 at 1.86 Å) [FeO₄ tetrahedron]. O1 has 2 Fe at 1.85 Å (129° apart) and 2 Na at 2.32 Å. O2 has 2 Fe at 1.86 Å (127° apart) and 3 Na (1 at 2.33, 1 at 2.36 and 1 at 3.09 Å). The shortest Na–Fe distance is 3.28 Å, Fe–Fe 3.32 Å and Na–Na 3.33 Å.", "DFT ends in this structure both from the starting structure and from a learned potential's guess.", "Formation energy: −1.562 eV per atom, from bcc Na (space group Im-3m), ferromagnetic bcc Fe (space group Im-3m) and O₂ molecules.", "Magnetism: antiferromagnetic, with no net moment. Spins are opposed in all of the Fe–Fe pairs at 3.32 Å and in all at 3.34 Å. The spins form alternating (010) layers, 1.8 Å apart. The moments within atomic spheres, whose radii are about 0.4 of each atom's shortest bond and so grow with it, are Fe ±3.20 μB.", "This is the lowest state found from 14 collinear starts. On the structure relaxed from parallel spins, rougher runs with fewer k-points give the states these energies in meV per Fe, by the share of Fe–Fe pairs that are opposed: this order (all at 3.34 Å, all at 3.37 Å and all at 6.15 Å), −555; all at 3.34 Å, half at 3.37 Å and half at 6.15 Å, −436; half at 3.34 Å, all at 3.37 Å and none at 6.15 Å, −433; half at 3.34 Å, all at 3.37 Å and all at 6.15 Å, −432; parallel, 0. With each relaxed and with the full k-points, this state lies 619 meV per Fe below parallel spins. The list leaves out further states, from −307 up.", "Band gap (vdW-DF-cx): 1.56 eV, indirect, from the zone-boundary point k = (0, 0.5, 0.5) to the zone-boundary point k = (0.5, 0.5, 0.5). The least direct gap is 1.59 eV, at the zone-boundary point k = (0.5, 0.5, 0.5). Here k is in the reciprocal axes of the conventional cell."]}, "run_times": {"this_calculation": ["VASP, vdW-DF-cx single point, 25 runs: from 37 s (16 atoms, 36 k-points, light settings) to 4.9 min (32 atoms, 24 k-points, spin-polarised, light settings) on 32 vCPUs, summing to 62 min.", "The learned potential PET-OMat, finite-difference Hessian to precondition DFT's relaxation, 3 runs (16 atoms): 10 to 14 s each on 4 vCPUs (AMD EPYC), summing to 34 s.", "VASP, vdW-DF-cx relaxation, 3 runs (16 atoms, spin-polarised): from 5.1 min (48 k-points, 3 steps) to 8.7 min (24 k-points, 7 steps) on 32 vCPUs (AMD EPYC), summing to 19 min.", "VASP, vdW-DF-cx single point with band energies (16 atoms, 96 k-points, bands at 137 k-points, spin-polarised): 9.2 min on 32 vCPUs (AMD EPYC).", "Together these used 49 vCPU-hours."]}}